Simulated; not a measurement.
{"formula": "Mn3Sn(PO4)6", "space_group": "P1", "property": "band gap and magnetic moments under pressure", "method": {"name": "r²SCAN+U (U = 1.7 eV on Mn), from cells of slightly less and more volume with the shape and atoms relaxed, at 0 K", "program": "dft", "known_error": "In our tests of r²SCAN on nine mostly stiff crystals without moments, the gap's dE/d ln V was on average 1.0 eV from the measured one and its dE/dP 7 meV per GPa, though a soft crystal's error per GPa can be many times that, and those tests say nothing of a magnet's slopes."}, "notes": ["The slopes leave out spin–orbit coupling, which can change them.", "The remaining notes are on the crystal's structure and ground state.", "In our tests on oxides, the gap in r²SCAN with a U missed measured ones by 0.5 eV on average, and was about as often too wide as too narrow.", "r²SCAN+U can choose the wrong magnetic order, or give one to a crystal that really has none."], "caution": "The crystal's structure or ground state is in some doubt; see the notes after the results.", "structure": {"cell": {"a": 8.186, "b": 8.209, "c": 8.637, "alpha": 61.69, "beta": 89.78, "gamma": 60.17}, "sites": [["Mn", "1a", 0, 0, 0], ["Mn", "1a", 0.2105, 0.577, 0.6297], ["Mn", "1a", 0.7126, 0.5916, 0.1074], ["Sn", "1a", 0.499, 0.018, 0.4697], ["P", "1a", 0.0955, 0.0883, 0.2974], ["P", "1a", 0.3173, 0.0859, 0.8084], ["P", "1a", 0.3974, 0.518, 0.3008], ["P", "1a", 0.6014, 0.503, 0.8111], ["P", "1a", 0.8303, 0.7826, 0.3029], ["P", "1a", 0.8966, 0.7922, 0.8056], ["O", "1a", 0.1029, 0.6681, 0.7878], ["O", "1a", 0.1143, 0.0637, 0.1301], ["O", "1a", 0.1531, 0.8698, 0.4726], ["O", "1a", 0.1675, 0.0214, 0.8473], ["O", "1a", 0.2029, 0.6993, 0.139], ["O", "1a", 0.2309, 0.1589, 0.3113], ["O", "1a", 0.2427, 0.3028, 0.7987], ["O", "1a", 0.3434, 0.1123, 0.6268], ["O", "1a", 0.36, 0.4883, 0.4824], ["O", "1a", 0.4576, 0.4433, 0.7907], ["O", "1a", 0.4735, 0.3077, 0.3016], ["O", "1a", 0.5144, 0.9013, 0.9676], ["O", "1a", 0.5446, 0.5864, 0.265], ["O", "1a", 0.5571, 0.7098, 0.635], ["O", "1a", 0.5862, 0.5347, 0.9748], ["O", "1a", 0.621, 0.9047, 0.3115], ["O", "1a", 0.7434, 0.9384, 0.6188], ["O", "1a", 0.8132, 0.3119, 0.8502], ["O", "1a", 0.8517, 0.9687, 0.1577], ["O", "1a", 0.8601, 0.6176, 0.2502], ["O", "1a", 0.8662, 0.6125, 0.9488], ["O", "1a", 0.8772, 0.9496, 0.8629], ["O", "1a", 0.8811, 0.2727, 0.2607], ["O", "1a", 0.9814, 0.6494, 0.4913]], "relaxed_in": "r²SCAN+U (U = 1.7 eV on Mn)", "starting_structure": "a calculated one from the Materials Project"}, "values": {"gap_slope_with_pressure_meV_per_GPa": -18.3, "gap_slope_with_log_volume_eV": 1.21, "least_direct_gap_slope_with_log_volume_eV": 1.56, "log_moment_slope_with_log_volume": 0.17, "hydrostatic_bulk_modulus_GPa": 66.2}, "ground_state": {"method": "r²SCAN+U", "program": "dft", "energy_above_hull_meV_per_atom": 87, "band_gap_eV": 0.16, "band_gap_with_spin_orbit_eV": 0.16, "magnetic_order": "antiferromagnetic", "kind_of_order_is_decided_in_this_method": false}, "notes_on_the_results": {"notes": ["With 1% less and more volume (steps of 0.01 in ln V), and the shape and atoms relaxed, in the same magnetic order, the pressure changes by +0.68 and −0.65 GPa, which is a bulk modulus of 66.2 GPa. Each 1% of volume changes a by 0.36%, b by 0.33% and c by 0.33%, and the angles too.", "The r²SCAN+U gap changes by −12 meV when squeezed and by +12 meV when stretched, so dE/d ln V is 1.21 eV and dE/dP is −18.3 meV per GPa.", "The least direct gap changes by −16 meV when squeezed and by +15 meV when stretched, so its dE/d ln V is 1.56 eV and its dE/dP is −23.5 meV per GPa.", "The integral of the spin density's size, which is 0.34 μB per atom, changes by −0.18% when squeezed and by +0.16% when stretched, so d ln m/d ln V is 0.17.", "The remaining notes are on the crystal's structure and ground state.", "The crystal's relaxation began in space group R3 with 34 atoms in the primitive cell, and didn't keep that symmetry.", "The magnetic order is undecided, since the lowest states are too close to rank with confidence.", "Against the structure on which the magnetic orders were first compared, the lowest one's relaxation shifts atoms by up to 0.20 Å.", "The magnetic order is in doubt, since the runs that ranked the orders may have filled the orbitals differently.", "The ground state's band edges weren't searched for again with spin–orbit coupling, so its gap with that may be too wide."]}, "run_times": {"this_property": ["r²SCAN+U relaxation in a fixed cell, 9 runs (68 atoms, 60 k-points, spin-polarised): from 5.5 min (2 steps) to 15 min (8 steps) on 16 vCPUs (Intel Xeon), summing to 89 min.", "r²SCAN+U single point with band energies, 3 runs (68 atoms, 60 k-points, spin-polarised): from 6.6 min (bands at 136 k-points) to 10 min (bands at 109 k-points) on 16 vCPUs (Intel Xeon), summing to 25 min.", "Together these used 30 vCPU-hours."]}}